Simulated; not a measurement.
{"formula": "Y2Ni3Zn", "space_group": "P6_3/mmc", "property": "electric field gradients and quadrupole couplings", "method": {"name": "r²SCAN", "program": "our DFT code", "known_error": "In our tests on 74 crystals, 83 quadrupole couplings of various elements lay typically 10% from the measured ones, and within 25% four times in five, though small ones can be far off."}, "notes": ["The gradients are for atoms at rest. Vzz is the tensor's principal value of largest size. A coupling is the size of eQVzz/h, for the isotope's tabulated quadrupole moment Q (Stone, IAEA, INDC(NDS)-0833, 2021).", "The gradient at Ni is less sure than the known error says. In our repeats of gradients over 0.3 × 10²¹ V/m² that passed our other checks, our DFT code's and VASP's sizes differed by over a quarter at 17 of 48 sites of Ni and 12 of 44 of Ir, against 4% of all others."], "caution": "Some of these results are doubtful; see the notes after them.", "structure": {"cell": {"a": 5.213, "c": 8.103}, "sites": [["Y", "4f", "1/3", "2/3", 0.0598], ["Ni", "6h", 0.8329, 0.6658, 0.25], ["Zn", "2a", 0, 0, 0]], "relaxed_in": "r²SCAN", "starting_structure": "a calculated one from the Alexandria database"}, "values": {"sites": {"Y": {"Vzz_1e21_V_per_m2": 0.49, "asymmetry": 0.0}, "Ni": {"Vzz_1e21_V_per_m2": -2.48, "asymmetry": 0.07, "isotope": "61Ni", "quadrupole_coupling_size_MHz": 9.7, "highest_NQR_line_MHz": 4.85}, "Zn": {"Vzz_1e21_V_per_m2": -4.33, "asymmetry": 0.0, "Vzz_axis": "along c", "isotope": "67Zn", "quadrupole_coupling_size_MHz": 12.8, "highest_NQR_line_MHz": 3.84}}}, "ground_state": {"method": "r²SCAN", "program": "our DFT code", "energy_above_hull_meV_per_atom": 44, "magnetic_order": "none"}, "notes_on_the_results": {"notes": ["At Y and Ni, a coarser mesh of k-points may change the gradient by up to a quarter, or by 0.04 × 10²¹ V/m² where it is small."]}, "run_times": {"this_property": ["Our DFT code, r²SCAN single point with electric field gradients (12 atoms, 1,152 k-points): 13 s on 16 vCPUs (AMD EPYC).", "Our DFT code, r²SCAN single point with electric field gradients (12 atoms, 600 k-points): 18 s on 4 vCPUs (AMD EPYC).", "Together these used 4.7 vCPU-minutes."]}}